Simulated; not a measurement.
{"capacitor": "A film of polar (Pca2₁) ZrO₂ (111), 6 cation planes thick, at the polar bulk's lattice, between Cu(111) electrodes", "model": "It's a periodic stack at 0 K, which starts as one domain with abrupt, coherent interfaces, though the search may move their outermost anions. One slab of the electrode joins the film's top to the next image's bottom, which shorts the capacitor. The cell's area is 45.7 Å², each plane has 4 of the film's cations, and the electrodes are strained onto it. Unless a change is named, the film starts stoichiometric, with each face ending in a whole plane of O, one for each outermost cation. Its polar axis is at about 55° to its normal. Polarisation is counted from the cubic fluorite's, with every O kept between its two planes of cations.", "method": "Plane-wave PAW DFT in VASP 6.6.1 at 520 eV, with 4 irreducible k-points, Gaussian smearing of 0.15 eV and no spin. For each face the learned potential PET-MAD proposed structures, from a basin-hopping search of the registry and the outermost atoms' places, at one orientation of the electrode. Where it found several low ones, they were ranked by three DFT steps each, in a film of 4 cation planes whose middle was held as in the bulk. The whole stack's atoms and its third cell vector were then relaxed in r²SCAN+rVV10, with PET-MAD proposing the steps. Every other method is a single point on that structure. A barrier is the distance from the Fermi level to the film's band edge, extrapolated to its outermost cations along the straight line of the electrostatic potential at its middle's atoms, whose slope is the field. In a polar (001) fluorite that line is fitted with a tail from each face, which falls to 31% a plane, so its field is the one that the middle would have without the faces' distortions. r²SCAN+rVV10's edges are those of a crystal that repeats the film's middle, on a Γ-centred mesh and without spin–orbit coupling. Each other method's edges are those, moved by its difference from r²SCAN+rVV10 in the bulk. r²SCAN+rVV10, PBEsol, LDA and RPBE, whose gaps are too small, are each self-consistent in the whole stack. The values with HSE06's edges keep r²SCAN+rVV10's potential and Fermi level in the stack. The polarisation is the Berry phase of the crystal that repeats the middle, and the displacement field adds the electrons' response to the film's field, by PBEsol's optical permittivity. A layer's offset is null where it lacks a fifth or more of the bulk's anions. A contact is a pair within 1.2 times the sum of its covalent radii, and isn't a bond where anions lie between two metals.", "known_errors": "These ideal interfaces miss our marks against measured ones, which are rough, oxidised and full of defects. Our 52 barriers with HSE06's edges are a mean of 0.6 eV (28%) off, counting three that we couldn't calculate as wholly wrong, and their changes between electrodes 0.47 eV (94%), with 71% of signs right. In GaN the Fermi level always came out too near the valence band, by up to 1.2 eV. In our own tests, HSE06 in the whole stack differed from its edges alone by a mean of 0.15 eV, and by up to 0.7 (25%). An electrode twice as thick moved two stacks' barriers by up to 0.07 eV (3%), and Quantum ESPRESSO matched VASP's PBEsol barriers to a mean of 0.01 eV (under 1%). The barriers' changes on switching also miss our mark. Eight are a mean of 0.7 eV (130%) from measured ones, which is worse than guessing no change. SrRuO₃'s screening length on BaTiO₃ is 2.1 and 3.4 times two measured ones. An electrode twice as thick moved two stacks' changes by 0.05 eV (14 and 10%). Faces of nearly the same energy can have very different barriers, and the search can miss a lower one. Between HfO₂, Hf₀.₅Zr₀.₅O₂ and ZrO₂ on one electrode, beyond the usual shift between those films, 30% of the barriers differed by over 0.25 eV (14% of their mean), and the worst by 2.5 eV, which can reverse the change on switching. So such a difference may come from the face that was found, and not from the film or electrode.", "numerical_checks": "The relaxation took 8 DFT points, and left a largest force of 0.019 eV/Å. A single point with spin ended with no moment over 0.05 µB. A finer k-mesh moves PBEsol's barriers by up to 0.015 eV (0.4% of its gap), and the voltage across the film from -0.143 to -0.140 V (by 2%).", "doubts": ["The electrode is strained by up to 5.3%."], "the_film's_bulk": {"lattice": "stress-free", "atoms_in_its_cell": 12, "that_cell's_r²SCAN+rVV10_edges_A": [5.269, 5.059, 5.081], "angles_deg": [90.0, 90.0, 90.0], "gaps_eV": {"r²SCAN+rVV10": 4.39, "PBEsol": 3.83, "LDA": 3.79, "RPBE": 3.93, "TASK": 5.1, "HSE06": 5.53}, "the_polar_phase's_r²SCAN+rVV10_polarisation_across_the_film_uC_per_cm2": 31.7, "its_PBEsol_optical_permittivity": 5.53}, "the_electrodes": {"crystal": "fcc Cu", "face": "Cu(111)", "r²SCAN+rVV10_bulk_a_b_c_A": [3.569, 3.569, 3.569], "principal_strains_to_fit_the_film_percent": [-2.8, -5.3], "atomic_planes": 5, "atoms_in_its_first_plane": {"Cu": 9}}, "on_switching": {"about": "The downward state is the upward one inverted. Each polarity has its own lowest interfaces, so these include any change in their bonding or registry, which a real electrode may not follow. The effective screening length is ε₀ times the barrier's change over the displacement field's, and is negative where that bonding outweighs the imperfect screening.", "either_electrode": {"electron_barrier_with_the_polarisation_pointing_away_less_towards_it_eV": {"r²SCAN+rVV10": 0.14, "PBEsol": 0.14, "LDA": 0.15, "RPBE": 0.13, "the_methods_agree_in_sign": "yes", "PBEsol_on_a_finer_k-mesh": 0.14}, "r²SCAN+rVV10_effective_screening_length_A": 0.021}}, "polarised_upwards": {"outcome": "It stays polar, with 94% of the bulk's polarisation across its middle.", "between_the_outermost_cation_planes_A": 14.82, "barriers_at_the_bottom_and_top_eV": {"HSE06's edges on r²SCAN+rVV10's line-up": {"for_electrons": [1.9, 1.76], "for_holes": [3.64, 3.77]}, "r²SCAN+rVV10": {"for_electrons": [1.49, 1.35], "for_holes": [2.91, 3.05]}, "PBEsol": {"for_electrons": [1.28, 1.13], "for_holes": [2.56, 2.7]}, "LDA": {"for_electrons": [1.24, 1.08], "for_holes": [2.56, 2.71]}, "RPBE": {"for_electrons": [1.3, 1.18], "for_holes": [2.63, 2.76]}, "PBEsol_on_a_finer_k-mesh": {"for_electrons": [1.29, 1.15], "for_holes": [2.55, 2.69]}}, "upward_field_in_the_film_MV_per_cm": {"r²SCAN+rVV10": -0.9, "PBEsol": -1.0, "LDA": -1.0, "RPBE": -0.9}, "r²SCAN+rVV10_in_the_middle": {"upward_polarisation_of_its_structure_at_no_field_uC_per_cm2": 29.9, "upward_displacement_field_uC_per_cm2": 29.4, "strain_across_the_film_percent": 0.0}, "r²SCAN+rVV10_cation_planes_from_the_bottom": {"height_A": [0.0, 2.96, 5.93, 8.89, 11.86, 14.82], "cations'_offset_above_their_layer's_anions_A": [0.14, 0.16, 0.16, 0.16, 0.16, 0.2], "that_offset_in_the_bulk_A": [0.17, 0.17, 0.17, 0.17, 0.17, 0.17], "states_at_the_Fermi_level_per_eV_and_cation": [0.031, 0.0018, 0.00013, 0.00028, 0.0042, 0.079], "cations'_mean_Bader_charge_e": [2.63, 2.69, 2.69, 2.69, 2.69, 2.57]}, "r²SCAN+rVV10_interfaces": {"bottom": {"outermost_cations_to_the_electrode's_first_plane_A": 2.97, "that_plane's_buckling_A": 0.4, "outermost_non-metals'_heights_beyond_those_cations_A": {"O": [0.68, 0.68, 0.85, 1.22]}, "contacts_from_the_film_to_the_electrode": [{"pair": "O–Cu", "per_nm2": 8.8, "shortest_and_mean_A": [1.98, 2.06]}, {"pair": "Zr–Cu", "per_nm2": 30.6, "shortest_and_mean_A": [3.08, 3.37]}], "Bader_charge_of_the_electrode's_nearer_half_e_per_nm2": 1.17, "outermost_non-metals'_mean_Bader_charges_e": {"O": -1.29}, "search": "PET-MAD relaxed 192 structures, and DFT tried 4. In J/m² over the chosen one they had 0.39, 0.38, 0.43, 0.00 in r²SCAN+rVV10, roughly, and -0.08, -0.07, -0.02, 0.00 on PET-MAD."}, "top": {"outermost_cations_to_the_electrode's_first_plane_A": 2.8, "that_plane's_buckling_A": 0.42, "outermost_non-metals'_heights_beyond_those_cations_A": {"O": [-0.12, 0.54, 0.75, 0.89]}, "contacts_from_the_film_to_the_electrode": [{"pair": "O–Cu", "per_nm2": 6.6, "shortest_and_mean_A": [2.0, 2.09]}, {"pair": "Zr–Cu", "per_nm2": 32.8, "shortest_and_mean_A": [2.89, 3.26]}], "Bader_charge_of_the_electrode's_nearer_half_e_per_nm2": -0.66, "outermost_non-metals'_mean_Bader_charges_e": {"O": -1.31}, "search": "PET-MAD relaxed 192 structures, and DFT tried 4. In J/m² over the chosen one they had 0.54, 0.54, 0.00, 0.57 in r²SCAN+rVV10, roughly, and -0.01, -0.01, 0.00, 0.02 on PET-MAD."}}, "r²SCAN+rVV10_structure": {"formula": "O48Zr24Cu45", "cell_A": [[-3.504, 6.256, 0.0], [-7.305, 0.0, 0.0], [-1.67, -2.383, 29.063]], "only_these_atoms_are_printed": "those from 0.7 Å inside the outermost cations' planes to 3.7 Å outside", "atoms_x_y_z_A": "Cu -2.08 3.00 -3.14; Cu -3.23 5.10 -3.12; Cu -3.34 0.91 -3.07; Cu -4.50 3.01 -3.05; Cu -8.10 5.09 -3.01; Cu -5.65 5.10 -3.00; Cu -0.92 0.92 -2.82; Cu -6.92 3.04 -2.82; Cu -5.73 0.93 -2.73; O -7.84 4.05 -1.22; O -1.09 1.08 -0.85; O -3.29 3.78 -0.68; O -5.55 0.72 -0.68; O -5.48 4.83 -0.14; Zr -3.47 5.78 -0.12; Zr -7.27 5.77 -0.02; Zr -5.09 2.74 0.03; Zr -1.60 2.80 0.12; O -3.41 1.52 0.53; O -4.98 5.06 14.17; Zr -6.62 3.82 14.68; O -8.57 3.06 14.69; Zr -3.15 3.85 14.75; Zr -0.98 0.83 14.84; Zr -4.81 0.89 14.99; O -10.08 5.86 15.35; O -2.83 1.07 15.56; O -4.86 3.02 15.71; Cu -9.91 5.46 17.41; Cu -8.72 3.36 17.47; Cu -7.46 5.43 17.53; Cu -2.70 1.26 17.55; Cu -3.89 3.37 17.62; Cu -6.33 3.36 17.66; Cu -7.57 1.29 17.74; Cu -5.05 5.45 17.74; Cu -5.15 1.24 17.83"}}, "run_times": ["r²SCAN+rVV10 relaxation of the film's bulk crystal in VASP (12 atoms): 715 s on 32 vCPUs (AMD EPYC).", "r²SCAN+rVV10, PBEsol, LDA, RPBE, TASK band edges of the film's bulk crystal in VASP (12 atoms): 106 s on 32 vCPUs (AMD EPYC).", "HSE06 band edges of the film's bulk crystal in VASP (12 atoms): 2,530 s on 32 vCPUs (AMD EPYC).", "r²SCAN+rVV10 Berry phases and PBEsol optical permittivity of the film's bulk crystal in VASP (12 atoms): 964 s on 32 vCPUs (AMD EPYC).", "r²SCAN+rVV10 relaxation of an electrode's bulk crystal in VASP (4 atoms): 247 s on 16 vCPUs (AMD EPYC).", "search for an interface's structure with the learned potential PET-MAD, 2 runs (81 atoms): 513 to 528 s each on 32 vCPUs (AMD EPYC).", "first relaxation of a capacitor with the learned potential PET-MAD, 8 runs (93 to 117 atoms): 18 to 36 s each on 8 vCPUs (AMD EPYC).", "r²SCAN+rVV10 relaxation of a capacitor in VASP, with steps from PET-MAD, 9 runs (93 to 117 atoms): 1,634 to 5,909 s each on 32 vCPUs (AMD EPYC, Intel Xeon).", "r²SCAN+rVV10 single point of a capacitor in VASP, with Bader charges by critic2 (117 atoms): 1,761 s on 32 vCPUs (Intel Xeon).", "PBEsol, LDA, RPBE single points of a capacitor in VASP (117 atoms): 1,444 s on 32 vCPUs (AMD EPYC).", "PBEsol single point of a capacitor in VASP (117 atoms): 1,117 s on 32 vCPUs (Intel Xeon).", "r²SCAN+rVV10 single point of a capacitor with spin in VASP (117 atoms): 1,962 s on 32 vCPUs (AMD EPYC).", "single points of a capacitor in VASP, with no result: 1,841 s on 32 vCPUs (AMD EPYC).", "r²SCAN+rVV10 band edges and Berry phase of a crystal that repeats the film's middle in VASP (12 atoms): 87 s on 32 vCPUs (AMD EPYC)."]}